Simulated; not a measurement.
{"formula": "RuSb4", "space_group": "C2/c", "property": "plasma frequency and Fermi velocity", "method": {"name": "r²SCAN+rVV10", "program": "The DFT code and BoltzTraP2 26.3.1", "known_error": "In our tests on 28 metals, its plasma frequencies missed the measured ones by 13% in the median and were mostly too high, most of all in the magnets Fe and FeSn, at 1.7 and 2.6 times the measured."}, "notes": ["BoltzTraP2 interpolated the bands from 1762 irreducible k-points. The sums over the Fermi surface are at 300 K, without spin–orbit coupling. The plasma frequency is Drude's, unscreened. All electrons are taken to have one mean free path λ, which isn't calculated. Correlations that make electrons heavier are left out."], "caution": "Some of these results are doubtful; see the notes after them.", "values": {"plasma_frequency_eV": 0.42, "rms_fermi_velocity_1e5_m_per_s": 2.42, "resistivity_times_mean_free_path_1e-16_ohm_m2": 754, "lowest_plasma_frequency_eV": 0.25, "highest_plasma_frequency_eV": 0.56, "resistivity_times_mean_free_path_along_best_axis_1e-16_ohm_m2": 444, "resistivity_times_mean_free_path_along_worst_axis_1e-16_ohm_m2": null}, "structure": {"cell": {"a": 6.232, "b": 12.541, "c": 7.291, "beta": 112.83}, "sites": [["Ru", "4e", 0, 0.0788, 0.25], ["Sb", "8f", 0.2393, 0.2733, 0.8076], ["Sb", "8f", 0.2447, 0.0628, 0.6461]], "relaxed_in": "r²SCAN+rVV10", "starting_structure": "a calculated one from the Alexandria database"}, "ground_state": {"method": "r²SCAN+rVV10", "program": "dft", "energy_above_hull_meV_per_atom": 97, "magnetic_order": "none"}, "notes_on_the_results": {"notes": ["The plasma frequency is 0.56 eV at 5° from the normal to the ab plane, 0.38 at 5° from a and 0.25 along b, with a root mean square of 0.42. On their own k-mesh, these sums have 0.030 states per eV and atom at the Fermi level.", "The resistivity times λ is 444 × 10⁻¹⁶ Ω m² at 6° from the normal to the ab plane, 843 at 6° from a and 1800 along b, with a harmonic mean of 754. A product of over 999 isn't given as a value, since it is only rough, and the k-mesh's noise can make it far too low.", "In this method it has few carriers, whose number rests on a slight overlap of the bands, so these figures are only rough.", "The remaining notes are on the crystal's structure and ground state.", "The ground state's bands, in r²SCAN+rVV10, touch or overlap only slightly, and that functional can close a real gap."]}, "run_times": {"this_property": ["r²SCAN+rVV10 single point with band energies, 7 runs (10 atoms, 240 k-points): from 19 s to 62 s (both of those: bands at 320 k-points) on 16 vCPUs, summing to 4.8 min.", "BoltzTraP2, band interpolation and Boltzmann transport, 4 runs (10 atoms, 4 bands): from 2 s (94 irreducible k-points) to 13 s (1,762 irreducible k-points) on 4 vCPUs (AMD EPYC), summing to 21 s.", "Together these used 78 vCPU-minutes."]}}